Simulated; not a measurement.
{"formula": "Tm", "space_group": "P6_3/mmc", "property": "relaxed structure and ground state", "method": {"name": "r²SCAN+rVV10", "program": "our DFT code", "in_general": "The crystal is relaxed with density functional theory in our DFT code, a plane-wave PAW code, using r²SCAN+rVV10, with spin. That is r²SCAN, a meta-GGA functional, with the nonlocal rVV10 term for dispersion forces. DFT starts from a learned potential's guess (PET-MAD or PET-OMat) where that lies near the starting structure, and from the starting structure too where the guess goes far. A few collinear magnetic orders are tried wherever a moment survives, and the relaxation keeps the starting symmetry unless such an order lowers it. All this is at 0 K, for perfectly ordered crystals, without zero-point energy, spin–orbit coupling or a Hubbard U.", "caveats": ["The steps are smaller in alloys. The energy above competing phases mostly cancels these steps. A frozen 4f shell overstates the lanthanides' contraction. In our r²SCAN tests against measured cells, insulators' volumes were typically 2% too large with Pr or Nd and 1 to 2% too small with Dy to Tm, against 0.5% too large with Y, La or Lu.", "Our PAW files hold the 4f electrons of Tm in the core, as those of a trivalent ion, so its 4f moments and levels are left out unless a method treats that shell by name."]}, "notes": ["Tm is calculated as trivalent, with its 4f electrons held in the core, so their moment and levels are left out. Its PAW file is pslibrary's, regenerated by Quantum ESPRESSO 7.5's atomic code with an added f projector that was set by agreement with VASP."], "caution": "Some of these results are doubtful; see the notes after them.", "values": {"volume_Å3_per_atom": 29.97, "density_g_per_cm3": 9.36, "formation_energy_eV_per_atom": 0.0, "band_gap_eV": 0.0, "magnetic_order_without_4f_moments": "ferromagnetic", "net_spin_moment_without_4f_moments_μB_per_formula_unit": 0.59, "largest_atomic_spin_moment_without_4f_moments_μB": 0.33}, "structure": {"cell": {"a": 3.508, "c": 5.625}, "sites": [["Tm", "2c", "1/3", "2/3", 0.25]], "relaxed_in": "r²SCAN+rVV10", "starting_structure": "a measured one from the Crystallography Open Database", "before_relaxation": {"space_group": "P6_3/mmc", "cell": {"a": 3.543, "c": 5.571}, "sites": [["Tm", "2c", "1/3", "2/3", 0.25]]}}, "measured": ["Measured at an unlisted temperature: a = 3.543 Å and c = 5.571 Å (Harris and Raynor, Journal of the Less-Common Metals 17, 336, 1969; COD 1540058). The relaxed volume is 1.0% smaller."], "notes_on_the_results": {"notes": ["Relaxed Tm: space group P6_3/mmc, 2 atoms in the primitive cell, 29.97 Å³ per atom, 9.36 g/cm³", "Neighbours: Tm has 12 Tm (6 at 3.47 and 6 at 3.51 Å) [anticuboctahedron].", "Formation energy: 0.000 eV per atom, from hcp Tm (space group P6_3/mmc, with weak ferromagnetic 5d moments in r²SCAN+rVV10; another order or stacking of that metal may lie slightly lower).", "Holding 4f in the core leaves false steps in formation energy. Beyond La's own error against measurement, our sesquioxides in plain r²SCAN are bound too weakly by 0.4 eV for each Pr, 0.25 for Nd and 0.1 for Sm, and too strongly for Dy, Ho and Tm. The steps are smaller in alloys. The energy above competing phases mostly cancels these steps. A frozen 4f shell overstates the lanthanides' contraction. In our r²SCAN tests against measured cells, insulators' volumes were typically 2% too large with Pr or Nd and 1 to 2% too small with Dy to Tm, against 0.5% too large with Y, La or Lu.", "Magnetism: ferromagnetic, with a net moment of 0.59 μB per formula unit (μ₀M = 0.229 T). The moments within atomic spheres, whose radii are about 0.4 of each atom's shortest bond and so grow with it, are Tm 0.33 μB. Tm's 4f moment is left out, since its 4f electrons are held in the core.", "This is the lowest state found from seven collinear starts. On the structure relaxed from parallel spins, rougher runs with fewer k-points give the states these energies in meV per Tm, by the share of Tm–Tm pairs that are opposed: parallel, 0; half at 3.46 Å (0.2 μB on Tm), +9.3; no moments, +29. With each relaxed and with the full k-points, the best other state lies 7.5 meV per Tm higher.", "Band gap (r²SCAN+rVV10): none, so it is a metal. The density of states at the Fermi level, averaged over about 0.1 eV, is 0.84 per eV per atom. Its spin polarisation is 3%, in favour of the minority spin."], "on_the_method": {"caveats": ["Holding 4f in the core leaves false steps in formation energy. Beyond La's own error against measurement, our sesquioxides in plain r²SCAN are bound too weakly by 0.4 eV for each Pr, 0.25 for Nd and 0.1 for Sm, and too strongly for Dy, Ho and Tm."]}}, "run_times": {"this_calculation": ["Our DFT code, r²SCAN+rVV10 single point (2 atoms, 196 k-points, spin-polarised): 6 s on 4 vCPUs (AMD EPYC).", "Our DFT code, r²SCAN+rVV10 single point, 13 runs: from 2 s (2 atoms, 1,152 k-points, light settings) to 1.7 min (4 atoms, 576 k-points, spin-polarised, light settings) on 16 vCPUs (Intel Xeon), summing to 7.4 min.", "Our DFT code, r²SCAN+rVV10 relaxation, 6 runs (spin-polarised): from 23 s (2 atoms, 4,332 k-points, 5 steps) to 3.4 min (4 atoms, 2,166 k-points, 4 steps) on 16 vCPUs (Intel Xeon), summing to 7.5 min.", "Our DFT code, r²SCAN+rVV10 single point with band energies (2 atoms, 4,332 k-points, bands at 300 k-points, spin-polarised): 21 s on 16 vCPUs (Intel Xeon).", "Together these used 4.1 vCPU-hours."]}}